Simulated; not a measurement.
{"formula": "BaSe", "space_group": "Fm-3m", "property": "the elastic constants, and the bulk, shear and Young's moduli", "method": {"name": "small strains, starting from the crystal as relaxed in rev-vdW-DF2", "program": "VASP 6.6.1", "run_in": "rev-vdW-DF2", "as_run": ["VASP strained the relaxed crystal, in rev-vdW-DF2."], "in_general": "The cell is strained slightly along each independent direction, its atoms are relaxed, and the elastic constants are read from the stresses, in the ground state's own method and magnetic order. The moduli are Hill's means for a dense polycrystal at 0 K. They say how a perfect crystal gives at first, and nothing of when it yields or breaks. Our DFT code, VASP or ABINIT gives the forces and stresses, and our own scripts fit the constants to them. Outside our DFT code they also relax the atoms, and they correct VASP's stress for its cutoff."}, "notes": ["VASP strained the relaxed crystal, in rev-vdW-DF2."], "structure": {"cell": {"a": 6.599}, "sites": [["Ba", "4a", 0, 0, 0], ["Se", "4b", 0.5, 0.5, 0.5]], "relaxed_in": "rev-vdW-DF2", "starting_structure": "a measured one from the Crystallography Open Database"}, "values": {"bulk_modulus_in_GPa": 39, "shear_modulus_in_GPa": 23, "Young's_modulus_in_GPa": 57}, "notes_on_the_results": {"notes": ["Elastic constants in GPa (atoms relaxed under strains of about 1%): C₁₁ = 92.4, C₁₂ = 12.4, C₄₄ = 15.1.", "A polycrystal, by Hill's mean: bulk modulus 39.0 GPa, shear modulus 22.6 GPa, Young's modulus 56.8 GPa, Poisson's ratio 0.26."]}, "run_times": {"this_calculation": ["The learned potential PET-OMat, finite-difference Hessian to precondition DFT's relaxation, 2 runs (2 atoms): 1 s each on 4 vCPUs (AMD EPYC).", "VASP, rev-vdW-DF2 relaxation in a fixed cell for the elastic constants, 2 runs (2 atoms, 7×7×7 k-mesh, 1 step): 17 to 82 s each on 16 vCPUs (AMD EPYC).", "Together these used 27 vCPU-minutes."]}}